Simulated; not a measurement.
{"formula": "La2TiZnSb2O2", "space_group": "P-4m2", "property": "magnetic moments under pressure", "method": {"name": "r²SCAN, from cells of slightly less and more volume with the shape and atoms relaxed, at 0 K", "program": "dft", "known_error": "In our tests of r²SCAN on three strongly magnetic metals, the net moment's fall with pressure was within 12% of the measured one in two of them, but three times too small in YFe₂, and in 29 crystals whose d ln m/d ln V was 1 or more, another meta-GGA found no magnetic order in half, and typically differed by a factor of two in the rest."}, "notes": ["The values leave out spin–orbit coupling.", "The remaining notes are on the crystal's structure and ground state.", "r²SCAN can give a metal moments that are too large, or that the real one lacks, and can choose the wrong order."], "caution": "The crystal's structure or ground state is in some doubt; see the notes after the results.", "values": {"log_moment_slope_with_log_volume": 1.84, "hydrostatic_bulk_modulus_GPa": 67.4}, "structure": {"cell": {"a": 4.209, "c": 9.801}, "sites": [["La", "2g", 0, 0.5, 0.3817], ["Ti", "1a", 0, 0, 0], ["Zn", "1b", 0.5, 0.5, 0], ["Sb", "2g", 0, 0.5, 0.819], ["O", "1c", 0.5, 0.5, 0.5], ["O", "1d", 0, 0, 0.5]], "relaxed_in": "r²SCAN", "starting_structure": "a calculated one from the Open Quantum Materials Database"}, "ground_state": {"method": "r²SCAN", "program": "dft", "energy_above_hull_meV_per_atom": 95, "magnetic_order": "antiferromagnetic"}, "notes_on_the_results": {"notes": ["With 2% less and more volume (steps of 0.02 in ln V), and the shape and atoms relaxed, in the same magnetic order, the pressure changes by +1.41 and −1.29 GPa, which is a bulk modulus of 67.4 GPa. Each 1% of volume changes a by 0.27% and c by 0.46%.", "The integral of the spin density's size, which is 0.19 μB per atom, changes by −3.92% when squeezed and by +3.45% when stretched, so d ln m/d ln V is 1.84.", "The remaining notes are on the crystal's structure and ground state.", "In its magnetic order, a distortion shifts atoms by up to 0.02 Å, which is averaged out in the structure that is given."]}, "run_times": {"this_property": ["r²SCAN relaxation in a fixed cell, 8 runs (16 atoms, 280 k-points, spin-polarised): from 36 s to 2.3 min (both of those: 3 steps) on 16 vCPUs, summing to 8.8 min."]}}